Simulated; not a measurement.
{"formula": "TbN", "space_group": "Fm-3m", "property": "effective masses", "method": {"name": "r²SCAN without spin–orbit coupling or phonons, as the bare bands' conductivity masses, averaged over each edge's carriers at 300 K", "program": "Our DFT code and BoltzTraP2 26.3.1"}, "notes": ["The distance to the next band is the least at one k-point, among the states within 0.1 eV of the edge.", "Real 4f levels, which are left out, can lie within the gap, and then take the place of a band edge.", "The remaining notes are on the crystal's structure and ground state.", "Tb is calculated as trivalent, with its 4f electrons held in the core, so their moment and levels are left out. Its PAW file is pslibrary's, regenerated with an added f projector that was set by agreement with VASP."], "caution": "Some of these results are doubtful; see the notes after them.", "structure": {"cell": {"a": 4.926}, "sites": [["Tb", "4a", 0, 0, 0], ["N", "4b", 0.5, 0.5, 0.5]], "relaxed_in": "r²SCAN", "starting_structure": "a measured one from the Crystallography Open Database"}, "values": {"electron_mass_mₑ": 0.17, "electron_density_of_states_mass_mₑ": 0.52, "effective_density_of_conduction_states_at_300_K_per_cm3": 9.4e+18, "conduction_bottom_at": "X", "distance_to_the_next_conduction_band_eV": "over 5", "hole_mass_mₑ": 0.46, "hole_density_of_states_mass_mₑ": 1.2, "effective_density_of_valence_states_at_300_K_per_cm3": 3.2e+19, "valence_top_at": "Γ", "distance_to_the_next_valence_band_eV": 0.0}, "ground_state": {"method": "r²SCAN", "program": "our DFT code", "energy_above_hull_meV_per_atom": 0, "magnetic_order_without_4f_moments": "none"}, "notes_on_the_results": {"notes": ["Electrons, whose edge lies at X: 0.17 mₑ in all directions. Their density-of-states mass, with all bands and valleys, is 0.52 mₑ. At the edge's own wavevector, the next band lies 7.34 eV higher. Among the states within 0.1 eV of the edge, that vertical distance falls to about 7.12 eV.", "Three bands meet at the valence top.", "The gap of these bands, 0.31 eV, is well under HSE06's, 0.79, so a light band's mass is probably too light.", "The remaining notes are on the crystal's structure and ground state.", "In r²SCAN, a gap as narrow as this crystal's is often half the real one, or less."], "on_the_method": {"known_error": "These bands' gap is far from HSE06's, which our tests don't cover, and a light band's mass can then be off by a factor of two or more."}}, "run_times": {"this_property": ["Our DFT code, r²SCAN single point with band energies, 6 runs (2 atoms, 9×9×9 k-mesh): from 5 s (bands at 72 k-points) to 6 s (bands at 320 k-points) on 4 vCPUs (AMD EPYC), summing to 31 s.", "BoltzTraP2, band interpolation and Boltzmann transport (2 atoms, 4 bands, 487 irreducible k-points): 65 s on 4 vCPUs (Intel Xeon).", "Together these used 6.4 vCPU-minutes."]}}